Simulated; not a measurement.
{"formula": "MgRuSn", "space_group": "I4mm", "property": "orbital make-up of the electronic states", "method": {"name": "r²SCAN, with Löwdin's projections of the states", "program": "our DFT code", "known_error": "In our tests on 61 crystals, our DFT code and VASP agreed within 0.05 eV on a centre and 1 point on a share nine times in ten, but another choice of orbitals often changes a share by 10 to 60% of itself, and typically moves a centre by 0.1 eV, or by 0.3 for an early metal's d and 0.7 for a metal's p."}, "notes": ["Our DFT code projects the states on free atoms' orbitals, made orthogonal by Löwdin's method, and our own script averages over energy, so counts and shares are approximate.", "A shell's centre is the mean energy of the middle 80% of its filled states, over all its element's atoms, and its marks are the means around their 10% and 90% points. Its count includes its share of the bonds, so a formally empty shell has one too.", "Energies are from the Fermi level, and states are counted down to −12 eV, or −17 for Sn 5s and Sn 5p. A shell may have gaps between its marks, so its centre is a mean and needn't be a level. Weight in a distant band can pull a mark far out, and the centre too.", "Densities of states are of both spins, and are converged to about 5%, except beside narrow peaks and in dips. Those at the Fermi level are averaged over about 0.1 eV, so beside a steep edge they take in its tail.", "The rest of the states lies in shells that aren't named, such as most elements' outer s, or in no orbital, as between the atoms. Most metals' empty p shells aren't projected on, so their neighbours' counts and shares take in part of that weight.", "These states are calculated without spin–orbit coupling, which would split Sn 5p."], "values": {"filled_shells": {"Ru 4d": {"electrons_per_atom": 7.8, "centre_eV": -2.28, "lower_mark_eV": -4.4, "upper_mark_eV": -1.1}, "Sn 5s": {"electrons_per_atom": 1.5, "centre_eV": -8.09, "lower_mark_eV": -10.3, "upper_mark_eV": -2.7}, "Sn 5p": {"electrons_per_atom": 3.0, "centre_eV": -3.77, "lower_mark_eV": -6.9, "upper_mark_eV": -1.2}}, "states_at_the_fermi_level_per_eV_per_atom": null, "mean_states_per_eV_per_atom_in_ranges_from_the_fermi_level": {"−1.5 to 0 eV": 0.51, "−0.3 to 0 eV": 0.041, "0 to 0.3 eV": 0.53, "0 to 1.5 eV": 0.37}, "shares_at_the_fermi_level_percent": {"Ru 4d": 69, "Sn 5p": 18, "Sn 5s": 5, "the rest": 8}, "states_at_the_fermi_level_per_eV_per_atom_of_its_element": null}, "structure": {"cell": {"a": 3.346, "c": 9.168}, "sites": [["Mg", "2a", 0, 0, 0], ["Ru", "2a", 0, 0, 0.3424], ["Sn", "2a", 0, 0, 0.6883]], "relaxed_in": "r²SCAN", "starting_structure": "a calculated one from the Open Quantum Materials Database"}, "ground_state": {"method": "r²SCAN", "program": "our DFT code", "energy_above_hull_meV_per_atom": 18, "magnetic_order": "none"}, "notes_on_the_results": {"notes": ["No value is given for the states at the Fermi level, since the states vary too steeply with energy there for an average to describe them.", "Within 1.5 eV of the Fermi level the density of states, per eV and atom and averaged over about 0.1 eV, is highest (1.40) at −1.20 eV. It stays above half of that from −1.38 to −0.98 eV. Within 1.5 eV of the Fermi level it is lowest (0.038) at −0.15 eV.", "The remaining notes are on the crystal's structure and ground state.", "The crystal lies 18 meV per atom above another structure of this formula, one from OQMD in space group P4/nmm."]}, "run_times": {"this_property": ["Our DFT code, r²SCAN single point with density of states (3 atoms, 11×11×11 k-mesh, 21×21×21 k-mesh for the density of states): 68 s on 4 vCPUs (Intel Xeon)."]}}